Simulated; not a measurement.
{"formula": "Pr5Bi3", "space_group": "P6_3/mcm", "property": "relaxed structure and formation energy", "method": {"name": "r²SCAN+rVV10", "program": "our DFT code", "known_error": "On compounds with a large volume per atom in our tests, it missed measured formation enthalpies by 0.06 eV per atom and volumes by 1.7% on average. Its competing phases and elements may have used one too. Put on one zero, their energies agreed within 0.13 meV per atom in nine of ten, but about one magnetic run in fifty ended in another state."}, "notes": ["A learned potential took the relaxation's first steps, and DFT finished it. No distortion of lower symmetry was looked for, except any that an order of spins or orbitals brings, so the crystal may be unstable against one.", "The values with spin–orbit coupling rest on a further run, with no atom moved. All the others leave it out. In our tests on four compounds of Pb, formation energies lay 0.12 eV per atom below measured enthalpies on average without the coupling, and 0.03 below with it. The coupling's change in the states at the Fermi level is from a coarse mesh of k-points, which in our tests left it up to 0.06 per eV per atom off.", "The hull is built from a list of measured and predicted phases of these elements, in the same method. Most of those were relaxed by a learned potential and then loosely by DFT, which in a few left the potential's cell as it was.", "The states at the Fermi level are averaged over about 0.1 eV.", "A label such as Pr1 counts that element's sites, in the structure's order.", "The formation energy is relative to double hcp Pr and rhombohedral Bi.", "Pr is calculated as trivalent, with its 4f electrons held in the core, so their moment and levels are left out. Its PAW file is pslibrary's, regenerated with an added f projector that was set by agreement with VASP.", "Holding 4f in the core leaves false steps in formation energy from one lanthanide to the next. The energy above the hull mostly cancels these steps. A frozen 4f shell overstates the lanthanides' contraction. In our r²SCAN tests against measured cells, insulators' volumes were typically 2% too large with Pr or Nd and 1 to 2% too small with Dy to Tm, against 0.5% too large with Y, La or Lu.", "Its values with spin–orbit coupling are our DFT code's without it, plus the changes that VASP finds in r²SCAN, since our DFT code can't add it with our PAW files that hold 4f electrons in the core."], "caution": "Some of these results are doubtful; see the notes after them.", "values": {"formation_energy_eV_per_atom": -0.976, "energy_above_hull_meV_per_atom": 0, "band_gap_eV": 0.0, "states_at_fermi_level_per_eV_per_atom": 0.83, "unenhanced_sommerfeld_coefficient_mJ_per_K2_per_mol_of_atoms": 1.95, "density_g_per_cm3": 8.52, "volume_Å3_per_atom": 32.45, "magnetic_order_without_4f_moments": "none", "formation_energy_with_spin_orbit_eV_per_atom": -0.949, "band_gap_with_spin_orbit_eV": 0.0, "states_at_fermi_level_with_spin_orbit_per_eV_per_atom": 0.83, "dimensions_of_bonding": 3, "is_polar": false, "nearest_neighbours_Å": {"Pr–Bi": 3.23, "Pr–Pr": 3.3}, "neighbours": {"Pr1": "8 Pr (2 at 3.30 and 6 at 4.00 Å) and 6 Bi at 3.39 Å", "Pr2": "5 Bi (2 at 3.23, 1 at 3.48 and 2 at 3.54 Å) and 10 Pr (4 at 4.00, 4 at 4.07 and 2 at 4.12 Å)", "Bi": "9 Pr at 3.23 to 3.54 Å"}, "shortest_distances_of_other_pairs_Å": {"Bi–Bi": 3.95}, "lowest_mixture_of_other_formulas": [{"formula": "Pr2Bi", "space_group": "I4/mmm", "share_of_atoms": 0.75, "formation_energy_eV_per_atom": -0.873, "structure_is_from": "the Materials Project"}, {"formula": "PrBi", "space_group": "Fm-3m", "share_of_atoms": 0.25, "formation_energy_eV_per_atom": -1.219, "structure_is_from": "the Materials Project"}], "energy_above_that_mixture_meV_per_atom": -17}, "structure": {"cell": {"a": 9.537, "c": 6.592}, "sites": [["Pr", "4d", "1/3", "2/3", 0], ["Pr", "6g", 0.2496, 0, 0.25], ["Bi", "6g", 0.6145, 0, 0.25]], "relaxed_in": "r²SCAN+rVV10", "before_relaxation": {"source": "a calculated one from the Materials Project", "space_group": "P6_3/mcm", "cell": {"a": 9.586, "c": 6.655}, "sites": [["Pr", "4d", "1/3", "2/3", 0], ["Pr", "6g", 0.2497, 0, 0.25], ["Bi", "6g", 0.6143, 0, 0.25]]}}, "notes_on_the_results": {"notes": ["Learned potentials relaxed some other structures of this formula and put them higher, and DFT didn't calculate them, so one may still be lower. The nearest is in space group Pnma, and is estimated to lie about 25 meV per atom higher.", "The relaxed crystal is itself among the listed phases, one from the Materials Project, and the Materials Project or the COD lists a sample in its space group.", "Weak moments appear on a coarse mesh of k-points, but not on the finest."]}, "run_times": {"relaxation_and_ground_state": ["Our DFT code, r²SCAN+rVV10 single point, 2 runs (spin-polarised): 4 s (16 atoms, 36 k-points) and 5 s (32 atoms, 48 k-points, light settings) on one H100 GPU.", "Our DFT code, r²SCAN+rVV10 single point, 7 runs (16 atoms): from 11 s (96 k-points, light settings) to 2.6 min (96 k-points, spin-polarised, light settings) on 4 vCPUs, summing to 7.3 min.", "Our DFT code, r²SCAN+rVV10 single point, 4 runs (spin-polarised): from 15 s (16 atoms, 96 k-points, light settings) to 53 s (32 atoms, 48 k-points, light settings) on 16 vCPUs, summing to 2.0 min.", "Our DFT code, r²SCAN+rVV10 relaxation, 2 runs (16 atoms, 96 k-points, spin-polarised, 4 steps): 18 to 50 s each on 16 vCPUs.", "Our DFT code, r²SCAN+rVV10 relaxation (16 atoms, 96 k-points, 3 steps): 19 s on 4 vCPUs (Intel Xeon 6975P-C).", "Our DFT code, r²SCAN+rVV10 single point with band energies (16 atoms, 96 k-points, bands at 68 k-points): 20 s on 16 vCPUs (AMD EPYC)."]}}